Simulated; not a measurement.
{"material": "amorphous Al₃O₃N", "defect": "interstitial H", "method": "These results are calculated by density functional theory, in the hybrid HSE06 unless a key names another functional. The film is modelled by 6 periodic cells, with no surface, which were chosen from 12 for a low energy and a wide gap. First the learned potential PET-MAD-S 1.6 quenched them from the melt at about 60 K/ps, with springs to keep hot anions from pairing. r²SCAN then aged each by keeping whichever of over 100 local disturbances lowered it, and r²SCAN+rVV10 relaxed it to zero stress. Plain r²SCAN then relaxed its atoms once more. Each site is a random hollow of a cell. The film only relaxes about the defect, and isn't melted or annealed with it, so an impurity that was there during growth may be bonded otherwise. The search can move the defect by a bond or more, and to another place at each charge. Our plane-wave PAW DFT code relaxed each charge at fixed volume and spin, first in r²SCAN (500 eV) from distorted starts and from the neighbouring charges' structures, and then in HSE06 (450 eV) from the best of those, at the k-point (¼, ¼, ¼), with Γ too for the band edges. Spin–orbit coupling and zero-point motion are left out. Charged cells have Kumagai and Oba's correction, and vertical levels that of Gake et al., both in our own code, with the film's dielectric constants from perturbation theory in r²SCAN, at Γ in one to three of its cells.", "known_error": "In our tests, mostly on vacancies, H and main-group guests in oxides and nitrides, a site's thermodynamic level in HSE06 moved by 0.05 eV in VASP at the same structures (root mean square), by 0.2 in a cell four times as large, and by 0.2 with 60% more starts, which moved a mean of six sites by 0.1. Most hardly moved, and a few by 1 eV or more. Those starts moved HSE06's vertical levels by 0.4 eV, and formation energies in both HSE06 and r²SCAN by 0.2, apart from two sites in Si₃N₄. Where we compared them, HSE06's gaps of such cells lay from about 1.5 eV under measured ones (SiO₂ and AlN) to about 1 over (Nb₂O₅), so whether a level near an edge is in a real film's gap isn't settled.", "check_against_measurements": "We found no measured level of an identified defect in an amorphous nitride. In HSE06, eleven vertical levels in amorphous oxides were 0.9 eV from measured absorption, photoemission and detrapping energies (root mean square), which misses our bar of 0.6, though an absorption also has the attraction that these leave out. The error in a change was 1.2 eV, against 2.1 for predicting none. HSE06's thermodynamic levels in two silicate glasses failed against redox potentials in melts: under 80% of pairs were in order, and changes were worse than predicting none. A melt compensates each charge and these cells don't, and the errors follow the defect's charge, by about 1 eV for each unit.", "definitions": "A level is the Fermi level at which two relaxed charges are equal in energy, whatever barrier lies between them. A vertical level keeps the atoms of its first charge, and has no attraction between electron and hole. Each method's edges are its own highest filled and lowest empty levels of the same cell with nothing added. They can be tail states, and they and the film's own traps can lie on the miscoordinated atoms that a fast quench leaves. U is the level at which a charge gains an electron less that at which it loses one. It is given only at sites where every carrier is on or beside the defect, so its mean needn't be the difference of the mean levels. A carrier counts as spread if under about half of it lies in a sphere of 15 atoms' volume. So small a cell can't hold a shallow, hydrogen-like state. A state with no unpaired electron is spin-restricted. Each method has its own state of each charge, which is the lowest that it found, except that one with a spread carrier has to be 0.7 eV lower to count, and one with a carrier trapped elsewhere 0.5 eV. Charges that weren't tried can be lower, as the film itself can trap further carriers. A bond is any contact within 0.45 Å of the covalent radii's sum that no third atom bridges at over 80°. Formation energies have the Fermi level at the method's own valence edge, and exchange atoms with H₂ molecules. They leave out what the glass itself gained, where undoing the defect shows a gain. An atom's spin or share is that in its Voronoi cell.", "charges_tried": ["+1", "0", "−1"], "site": "4 of 6", "place_angstrom": [7.57, 0.55, 3.73], "the_host_cells_atoms_by_number_of_bonds_in_r2scan": {"Al": {"4": 29, "5": 16, "6": 3}, "N": {"4": 16}, "O": {"2": 1, "3": 42, "4": 5}}, "structure_before_relaxing_made_from_the_r2scan_host": {"lattice_angstrom": [[10.867, 0.032, 0.323], [0.03, 10.801, -0.168], [0.323, -0.176, 10.201]], "positions_angstrom": {"Al1": [8.42, 8.91, 3.01], "Al2": [0.63, 2.0, 0.18], "Al3": [10.52, 3.15, 3.04], "Al4": [3.74, 2.81, 6.39], "Al5": [0.48, 2.15, 5.44], "Al6": [8.41, 2.18, 0.56], "Al7": [3.02, 9.29, 7.43], "Al8": [0.79, 8.42, 1.9], "Al9": [9.64, 0.37, 3.91], "Al10": [4.62, 0.62, 4.37], "Al11": [5.89, 6.24, 8.7], "Al12": [7.12, 0.66, 9.19], "Al13": [9.98, 8.2, 4.77], "Al14": [3.56, 6.54, 3.0], "Al15": [8.2, 8.59, 8.22], "Al16": [5.69, 3.24, 8.76], "Al17": [5.46, 9.63, 2.67], "Al18": [10.38, 7.27, 10.14], "Al19": [1.35, 10.23, -0.14], "Al20": [2.68, 3.59, 2.05], "Al21": [4.5, 5.79, 6.05], "Al22": [10.77, 0.24, 8.13], "Al23": [1.92, 7.55, 5.52], "Al24": [1.2, 6.35, 7.61], "Al25": [5.73, 9.75, 7.4], "Al26": [9.29, 10.25, 0.43], "Al27": [5.04, 4.09, 3.75], "Al28": [6.62, 2.37, 5.86], "Al29": [2.7, 4.02, 9.02], "Al30": [7.94, 3.29, 3.18], "Al31": [1.66, 10.26, 5.07], "Al32": [8.18, 10.51, 6.19], "Al33": [10.55, 4.17, 10.3], "Al34": [7.48, 7.21, 5.86], "Al35": [1.64, 0.78, 2.92], "Al36": [6.42, 7.04, 2.78], "Al37": [2.02, 4.36, 4.89], "Al38": [6.06, 8.9, 0.35], "Al39": [4.64, 8.32, 5.11], "Al40": [8.88, 5.59, 8.17], "Al41": [1.63, 6.01, 0.58], "Al42": [3.98, 1.18, 9.07], "Al43": [7.18, 4.75, 0.64], "Al44": [5.55, 2.03, 1.54], "Al45": [8.78, 2.62, 7.37], "Al46": [3.51, 8.38, 0.39], "Al47": [9.34, 6.14, 2.41], "Al48": [10.34, 5.14, 5.7], "N49": [0.23, 3.69, 4.44], "N50": [5.63, 1.62, 9.89], "N51": [10.05, 7.76, 2.96], "N52": [3.91, 2.9, 8.22], "N53": [7.1, 3.12, 1.54], "N54": [10.97, 0.22, 9.98], "N55": [10.61, 5.93, 0.98], "N56": [6.92, 8.76, 1.93], "N57": [2.43, 7.35, 1.59], "N58": [1.17, 5.76, 5.88], "N59": [7.54, 6.77, 7.94], "N60": [4.01, 4.24, 5.27], "N61": [8.91, 9.77, 4.66], "N62": [9.94, 2.92, 1.15], "N63": [0.44, 0.64, 4.34], "N64": [1.34, 2.36, 2.03], "O65": [7.81, 0.49, 0.48], "O66": [2.09, 2.67, 5.9], "O67": [2.11, 5.72, 8.95], "O68": [8.9, 4.61, 9.66], "O69": [4.2, 10.71, 7.72], "O70": [7.63, 6.11, 1.67], "O71": [6.78, 3.27, 7.34], "O72": [4.57, 9.62, 1.08], "O73": [3.02, 9.17, 5.45], "O74": [9.3, 10.03, 7.61], "O75": [10.4, 6.51, 8.54], "O76": [9.11, 2.01, 3.49], "O77": [2.49, 4.97, 3.18], "O78": [5.52, 0.72, 2.81], "O79": [7.65, 7.43, 4.01], "O80": [5.82, 6.76, 5.47], "O81": [5.45, 9.88, 4.54], "O82": [2.95, 9.04, 9.32], "O83": [6.18, 4.7, 9.68], "O84": [9.08, 8.48, 9.84], "O85": [1.08, 3.29, 9.18], "O86": [6.74, 9.51, 9.01], "O87": [9.31, 4.34, 6.97], "O88": [0.32, 8.61, 0.16], "O89": [7.3, 8.9, 6.58], "O90": [1.45, 10.5, 6.86], "O91": [1.86, 7.89, 7.26], "O92": [5.19, 5.62, 2.85], "O93": [9.16, 4.6, 3.26], "O94": [9.42, 10.27, 2.18], "O95": [5.35, 7.35, 9.99], "O96": [3.42, 6.83, 4.88], "O97": [2.98, 11.21, 3.88], "O98": [8.21, 1.59, 5.94], "O99": [1.47, 10.12, 1.73], "O100": [6.74, 0.4, 7.42], "O101": [2.67, 4.52, 0.56], "O102": [4.75, 7.98, 3.2], "O103": [4.67, 8.42, 7.0], "O104": [4.6, 5.6, 7.75], "O105": [4.98, 1.72, 5.66], "O106": [6.62, 3.4, 4.35], "O107": [4.33, 3.03, 2.46], "O108": [2.53, 0.9, 10.01], "O109": [0.8, 8.6, 4.63], "O110": [8.37, 2.02, 8.99], "O111": [9.38, 6.77, 5.74], "O112": [10.42, 1.8, 7.26], "H113": [7.57, 0.55, 3.73]}}, "gap_in_hse06_ev": 4.61, "gap_in_r2scan_ev": 3.72, "levels": [{"charges": "+1/0", "above_valence_edge_in_hse06_ev": 4.31, "below_conduction_edge_in_hse06_ev": 0.3, "above_valence_edge_in_r2scan_ev": 3.98, "notes_on_hse06": ["Here a carrier lies mainly on the film's atoms beyond the defect's first neighbours at charge 0, in a trap that the film has anyway or that the defect made."]}, {"charges": "0/−1", "above_valence_edge_in_hse06_ev": 2.09, "below_conduction_edge_in_hse06_ev": 2.52, "above_valence_edge_in_r2scan_ev": 0.96, "notes_on_hse06": ["Here a carrier lies mainly on the film's atoms beyond the defect's first neighbours at charge 0, in a trap that the film has anyway or that the defect made."]}, {"charges": "+1/−1", "above_valence_edge_in_hse06_ev": 3.2, "below_conduction_edge_in_hse06_ev": 1.41, "above_valence_edge_in_r2scan_ev": 2.47}], "vertical_levels": [{"from_charge": "−1", "to_charge": "0", "above_valence_edge_in_hse06_ev": 0.05, "below_conduction_edge_in_hse06_ev": 4.55}], "states_in_hse06": [{"charge": "+1", "unpaired_electrons": 0, "carriers": "on or beside the defect", "lowest_of_the_charges_tried_at_fermi_levels": "below 3.20 eV", "formation_energy_in_hse06_ev": -2.36, "formation_energy_in_r2scan_ev": -1.62, "correction_included_in_hse06_ev": 0.24, "bonds_of_the_added_H": "N at 1.03 Å", "other_minima": [{"uncorrected_energy_over_this_in_hse06_ev": 0.09, "unpaired_electrons": 0}], "unpaired_electrons_tried_in_either_method": [0], "starts": {"HSE06": 2, "r²SCAN": 24}, "largest_force_ev_per_angstrom": 0.006, "relaxed_positions_of_atoms_that_moved_over_0.15_angstrom": {"Al1": [8.48, 8.81, 2.81], "Al32": [8.21, 10.62, 6.35], "H113": [7.8, -1.22, 4.77]}}, {"charge": "0", "unpaired_electrons": 1, "carriers": "some trapped elsewhere in the film", "formation_energy_in_hse06_ev": 1.95, "formation_energy_in_r2scan_ev": 2.36, "bonds_of_the_added_H": "N at 1.03 Å", "atoms_with_most_spin": [{"atom": "Al8", "spin": 0.24, "from_the_added_atom_angstrom": 4.9, "bonds": "O at 1.88, O at 1.88, N at 1.97, N at 1.98 Å"}, {"atom": "Al23", "spin": 0.23, "from_the_added_atom_angstrom": 5.5, "bonds": "O at 1.86, O at 1.86, O at 1.87, N at 1.95, O at 1.95 Å"}], "other_minima": [{"uncorrected_energy_over_this_in_hse06_ev": 0.62, "unpaired_electrons": 1, "carriers": "on or beside the defect"}], "unpaired_electrons_tried_in_either_method": [1], "starts": {"HSE06": 2, "r²SCAN": 23}, "largest_force_ev_per_angstrom": 0.016, "relaxed_positions_of_atoms_that_moved_over_0.15_angstrom": {"Al1": [8.47, 8.85, 2.81], "Al8": [0.92, 8.31, 2.02], "Al10": [4.69, 0.83, 4.24], "Al13": [9.63, 7.98, 4.77], "Al23": [1.73, 7.49, 5.26], "Al31": [1.14, 10.04, 5.26], "Al32": [8.18, 10.62, 6.34], "Al34": [7.4, 7.1, 5.97], "Al36": [6.39, 7.05, 2.95], "Al39": [4.26, 8.58, 4.88], "N57": [2.51, 7.27, 1.47], "N61": [8.68, 9.91, 4.64], "O73": [2.6, 9.19, 4.89], "O78": [5.65, 0.76, 2.72], "O79": [7.69, 7.64, 4.11], "O80": [6.03, 6.31, 5.33], "O81": [5.3, 10.01, 4.43], "O90": [1.43, 10.42, 6.99], "O91": [2.02, 7.83, 7.07], "O97": [3.1, 11.74, 3.72], "O103": [4.55, 8.59, 6.66], "O109": [0.19, 8.54, 5.24], "O111": [9.2, 6.53, 5.75], "H113": [7.64, -1.02, 4.67]}}, {"charge": "−1", "unpaired_electrons": 0, "lowest_of_the_charges_tried_at_fermi_levels": "above 3.20 eV", "formation_energy_in_hse06_ev": 4.03, "formation_energy_in_r2scan_ev": 3.31, "correction_included_in_hse06_ev": 0.21, "bonds_of_the_added_H": "Al at 1.66, Al at 1.94 Å", "other_minima": [{"uncorrected_energy_over_this_in_hse06_ev": 2.17, "unpaired_electrons": 0, "carriers": "some trapped elsewhere in the film"}], "unpaired_electrons_tried_in_either_method": [0], "starts": {"HSE06": 2, "r²SCAN": 16}, "largest_force_ev_per_angstrom": 0.024, "relaxed_positions_of_atoms_that_moved_over_0.15_angstrom": {"Al10": [4.77, 0.65, 4.39], "Al28": [6.64, 2.06, 5.81], "O78": [5.39, 0.67, 2.68], "O98": [8.41, 1.57, 6.03], "O105": [4.84, 1.73, 5.75], "H113": [6.68, 0.85, 4.67]}}]}